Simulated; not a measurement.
{"formula": "MnCo10B3", "space_group": "Fm-3m", "property": "magnetic ground state among collinear orders", "method": {"name": "r²SCAN", "program": "dft", "known_error": "On metals of V to Ni other than oxides and halides in our tests, it told rightly whether a magnet has a net moment or is an antiferromagnet in 82 of 96, made strong magnets' net moments 14% too large on average, and gave moments to 13 of 22 that have no magnetic order. Its competing phases and elements may have used any of our builds. Put on one zero, their energies agreed within 0.13 meV per atom in nine of ten, but about one magnetic run in fifty ended in another state."}, "notes": ["The moments are spins alone, and a site's is that within a sphere whose radius is about 0.4 of its atom's shortest bond.", "A label such as Co1 counts that element's sites, in the structure's order.", "Moments that are too large can reverse the polarisation's sign, as they do in iron.", "r²SCAN puts the magnetic metals Cr, Fe and Co too low in energy beside many of their compounds, so one that has been made can seem unstable, most of all where that element is among its competing phases.", "In our tests r²SCAN made most magnetic metals' net moments too large, a few by over half. A weak moment can be several times too large, and even a large one may not be real."], "caution": "Some of these results are doubtful; see the notes after them.", "values": {"magnetic_order": "ferromagnetic", "kind_of_order_is_decided_in_this_method": true, "net_moment_μB_per_formula_unit": 17.42, "magnetisation_T": 1.46, "site_moments_μB": {"Mn": 3.41, "Co1": 1.07, "Co2": 1.8, "B": -0.12}, "spin_polarisation_at_fermi_level_percent": -49, "list_of_orders": [{"order": "parallel spins", "energy_meV_per_magnetic_atom": 0}, {"order": "spins opposed in none of the Co2–Co2 pairs at 2.40 Å, none at 2.47 Å and half of the Co2–Mn pairs at 2.86 Å", "energy_meV_per_magnetic_atom": 22}, {"order": "spins opposed in none of the Co2–Co2 pairs at 2.40 Å, none at 2.47 Å and all of the Co2–Mn pairs at 2.86 Å", "energy_meV_per_magnetic_atom": 47}, {"order": "spins opposed in all of the Co2–Co2 pairs at 2.40 Å, 1/3 at 2.47 Å and half of the Co2–Mn pairs at 2.86 Å (1.1 to 1.7 μB on Co)", "energy_meV_per_magnetic_atom": 144}]}, "structure": {"cell": {"a": 10.372}, "sites": [["Mn", "8c", 0.25, 0.25, 0.25], ["Co", "32f", 0.3817, 0.3817, 0.3817], ["Co", "48h", 0, 0.1682, 0.1682], ["B", "24e", 0.28, 0, 0]], "relaxed_in": "r²SCAN", "starting_structure": "a calculated one from the Alexandria database"}, "ground_state": {"method": "r²SCAN", "program": "dft", "energy_above_hull_meV_per_atom": 78}, "notes_on_the_results": {"notes": ["By their coarse meshes of k-points, the list's energies can be several meV off.", "The polarisation is averaged over about 0.1 eV, and is negative since it favours the minority spin.", "This is the lowest state found from 11 collinear starts. The list's distances and energies, per Mn or Co atom, are from rougher runs with fewer k-points, on the structure relaxed from parallel spins. With the two compared states relaxed and with the full k-points, the best other state lies 16.8 meV per Mn or Co atom higher. The list leaves out further states, from +80 up."]}}